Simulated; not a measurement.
{"formula": "Na3LiTi2Si4O14·2H2O", "space_group": "C2/c", "property": "electric field gradients and quadrupole couplings", "method": {"name": "r²SCAN", "program": "dft", "known_error": "In our tests on 74 crystals, 83 quadrupole couplings of various elements lay typically 10% from the measured ones, and within 25% four times in five, though small ones can be far off."}, "notes": ["The gradients are for atoms at rest. Vzz is the tensor's principal value of largest size. A coupling is the size of eQVzz/h, for the isotope's tabulated quadrupole moment Q (Stone, IAEA, INDC(NDS)-0833, 2021). A site's number counts its element's sites in the structure's order.", "Our tests had no ²H. Where water or a CH₃, NH₃ or NH₄ group turns, a measured coupling is an average, and can be far smaller.", "The remaining notes are on the crystal's structure and ground state.", "In a wide-gap oxide of Ti, V, Nb, Ta, Mo or W, the gap in r²SCAN is typically 0 to 15% below the measured edge of absorption, by our tests."], "caution": "Some of these results are doubtful; see the notes after them.", "structure": {"cell": {"a": 28.466, "b": 8.567, "c": 5.206, "beta": 90.83}, "sites": [["Na", "4e", 0, 0.1453, 0.25], ["Na", "8f", 0.1653, 0.3117, 0.6154], ["Li", "4e", 0, 0.5104, 0.25], ["Ti", "8f", 0.1645, 0.0944, 0.1253], ["H", "8f", 0.0445, 0.1796, 0.7568], ["H", "8f", 0.0775, 0.0916, 0.5708], ["Si", "8f", 0.092, 0.4012, 0.0403], ["Si", "8f", 0.2363, 0.4072, 0.2083], ["O", "8f", 0.0371, 0.3724, 0.0181], ["O", "8f", 0.0447, 0.1023, 0.6206], ["O", "8f", 0.1099, 0.471, 0.3214], ["O", "8f", 0.1248, 0.249, 0.9892], ["O", "8f", 0.1357, 0.0713, 0.4333], ["O", "8f", 0.207, 0.0847, 0.7895], ["O", "8f", 0.2133, 0.2384, 0.2446], ["O", "8f", 0.2152, 0.4864, 0.9439]], "relaxed_in": "r²SCAN", "starting_structure": "a measured one from the Crystallography Open Database"}, "values": {"sites": {"Na1": {"Vzz_1e21_V_per_m2": 1.26, "asymmetry": 0.94, "Vzz_axis": "at 87° to its shortest bond (to O)", "isotope": "23Na", "quadrupole_coupling_size_MHz": 3.17, "highest_NQR_line_MHz": 1.8}, "Na2": {"Vzz_1e21_V_per_m2": 0.84, "asymmetry": 0.83, "Vzz_axis": "at 90° to its shortest bond (to O)", "isotope": "23Na", "quadrupole_coupling_size_MHz": 2.12, "highest_NQR_line_MHz": 1.17}, "Li": {"Vzz_1e21_V_per_m2": 0.07, "asymmetry": 0.99, "isotope": "7Li", "quadrupole_coupling_size_MHz": 0.068, "highest_NQR_line_MHz": 0.039}, "Ti": {"Vzz_1e21_V_per_m2": 2.41, "asymmetry": 0.95, "isotope": "49Ti", "quadrupole_coupling_size_MHz": 14.4, "highest_NQR_line_MHz": 2.79}, "H1": {"Vzz_1e21_V_per_m2": 3.95, "asymmetry": 0.11, "isotope": "2H", "quadrupole_coupling_size_MHz": 0.273, "highest_NQR_line_MHz": 0.212}, "H2": {"Vzz_1e21_V_per_m2": 3.58, "asymmetry": 0.12, "isotope": "2H", "quadrupole_coupling_size_MHz": 0.247, "highest_NQR_line_MHz": 0.193}, "Si1": {"Vzz_1e21_V_per_m2": -3.92, "asymmetry": 0.28}, "Si2": {"Vzz_1e21_V_per_m2": -2.93, "asymmetry": 0.3}, "O1": {"Vzz_1e21_V_per_m2": 3.77, "asymmetry": 0.31, "isotope": "17O", "quadrupole_coupling_size_MHz": 2.33, "highest_NQR_line_MHz": 0.687}, "O2": {"Vzz_1e21_V_per_m2": -14.1, "asymmetry": 0.85, "isotope": "17O", "quadrupole_coupling_size_MHz": 8.72, "highest_NQR_line_MHz": 2.36}, "O3": {"Vzz_1e21_V_per_m2": 8.19, "asymmetry": 0.24, "isotope": "17O", "quadrupole_coupling_size_MHz": 5.07, "highest_NQR_line_MHz": 1.5}, "O4": {"Vzz_1e21_V_per_m2": 5.43, "asymmetry": 0.16, "isotope": "17O", "quadrupole_coupling_size_MHz": 3.36, "highest_NQR_line_MHz": 1.0}, "O5": {"Vzz_1e21_V_per_m2": -1.0, "asymmetry": 0.94, "isotope": "17O", "quadrupole_coupling_size_MHz": 0.619, "highest_NQR_line_MHz": 0.165}, "O6": {"Vzz_1e21_V_per_m2": 5.35, "asymmetry": 0.41, "isotope": "17O", "quadrupole_coupling_size_MHz": 3.31, "highest_NQR_line_MHz": 0.965}, "O7": {"Vzz_1e21_V_per_m2": 5.86, "asymmetry": 0.07, "isotope": "17O", "quadrupole_coupling_size_MHz": 3.63, "highest_NQR_line_MHz": 1.09}, "O8": {"Vzz_1e21_V_per_m2": 8.11, "asymmetry": 0.32, "isotope": "17O", "quadrupole_coupling_size_MHz": 5.02, "highest_NQR_line_MHz": 1.48}}}, "ground_state": {"method": "r²SCAN", "program": "dft", "energy_above_hull_meV_per_atom": 0, "magnetic_order": "none"}, "notes_on_the_results": {"notes": ["Where the asymmetry is near 1, Vzz's sign and axis say little."]}, "run_times": {"this_property": ["r²SCAN single point with electric field gradients (60 atoms, 60 k-points): 28 s on 16 vCPUs (AMD EPYC)."]}}